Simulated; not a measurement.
{"formula": "Ca[B(OH)4]2·2H2O", "space_group": "P2/c", "property": "Seebeck coefficient against doping and temperature", "of": {"carriers": "electrons"}, "method": {"name": "Boltzmann equation at a constant relaxation time, on r²SCAN's bands with spin–orbit coupling and without rVV10", "program": "The DFT code and BoltzTraP2 26.3.1", "known_error": "In our only tests with gaps over 1 eV in r²SCAN, on three oxides and TiCoSb, whose gaps reach 2.2 eV, it fell short of all 14 measured coefficients, typically by a third."}, "notes": ["BoltzTraP2 interpolated the bands from 131 k-points that symmetry leaves distinct, and misses further points near the edges by about 1 meV.", "Each mass is that of one parabolic band with as many electrons and the same conductivity or Seebeck coefficient.", "The values without an axis are for grains of all orientations side by side. In so low a symmetry the axes are the conductivity's principal ones, which are found anew at each doping and temperature.", "While one sign of carrier conducts, the coefficient depends on how the relaxation time changes with energy, and not on its length. The second set of values has scattering in proportion to the density of states, which in doped crystals missed measurements by more, nearly always falling short, and sometimes had the wrong sign.", "The highest power factor is sought among the dopings of 10¹⁷ to 10²¹ per cm³ that give the coefficient the carriers' own sign, and leave the Fermi level within 0.5 eV of the gap.", "Doping only moves the Fermi level in the static crystal's bands, which is crude at 10²¹ per cm³. Phonon drag and polarons are left out, and whether the crystal can be so doped or so heated isn't calculated.", "The remaining notes are on the crystal's structure and ground state.", "The gap in r²SCAN+rVV10 is typically 20 to 30% too narrow, by our tests."], "caution": "Some of these results are doubtful; see the notes after them.", "structure": {"cell": {"a": 7.819, "b": 6.522, "c": 7.876, "beta": 104.43}, "sites": [["Ca", "2e", 0, 0.033, 0.25], ["H", "4g", 0.085, 0.3406, 0.0135], ["H", "4g", 0.2161, 0.4803, 0.2495], ["H", "4g", 0.3391, 0.1623, 0.8077], ["H", "4g", 0.3554, 0.2313, 0.4148], ["H", "4g", 0.3672, 0.3278, 0.0788], ["H", "4g", 0.3764, 0.0897, 0.1001], ["B", "4g", 0.1846, 0.2733, 0.5705], ["O", "4g", 0.0078, 0.225, 0.9646], ["O", "4g", 0.2286, 0.4817, 0.6336], ["O", "4g", 0.2279, 0.2532, 0.4007], ["O", "4g", 0.2718, 0.1129, 0.6931], ["O", "4g", 0.421, 0.2046, 0.0422]], "relaxed_in": "r²SCAN+rVV10", "starting_structure": "a measured one from the Crystallography Open Database"}, "values": {"net_doping_per_cm3": [1e+18, 1e+19, 1e+20, 1e+21], "seebeck_coefficient_microvolt_per_K": {"300 K": [-416, -224, -75, null], "600 K": [-506, -310, -133, null], "900 K": [-560, -363, -177, null]}, "seebeck_coefficient_with_scattering_by_density_of_states_microvolt_per_K": {"300 K": [-367, -181, -49, null], "600 K": [-458, -263, -96, null], "900 K": [-510, -314, -133, null]}, "seebeck_coefficient_by_axis_microvolt_per_K": {"best conducting": {"300 K": [-416, -225, -75, null], "600 K": [-507, -311, -134, null], "900 K": [-561, -364, -178, null]}, "second": {"300 K": [-416, -224, -75, null], "600 K": [-506, -310, -133, null], "900 K": [-560, -363, -177, null]}, "third": {"300 K": [-416, -224, -74, null], "600 K": [-506, -310, -132, null], "900 K": [-558, -361, -175, null]}}, "conductivity_over_relaxation_time_1e18_per_ohm_m_s": {"300 K": [0.051, 0.5, 4.9, null], "600 K": [0.049, 0.49, 4.8, null], "900 K": [0.048, 0.48, 4.7, null]}, "conductivity_over_relaxation_time_by_axis_1e18_per_ohm_m_s": {"best conducting": {"300 K": [0.052, 0.52, 5.0, null], "600 K": [0.051, 0.51, 5.0, null], "900 K": [0.05, 0.5, 4.9, null]}, "second": {"300 K": [0.051, 0.51, 4.9, null], "600 K": [0.05, 0.5, 4.8, null], "900 K": [0.048, 0.48, 4.7, null]}, "third": {"300 K": [0.049, 0.49, 4.7, null], "600 K": [0.047, 0.47, 4.6, null], "900 K": [0.046, 0.46, 4.5, null]}}, "fermi_level_above_the_conduction_band_bottom_eV": {"300 K": [-0.06, 0.01, 0.14, null], "600 K": [-0.17, -0.05, 0.12, null], "900 K": [-0.31, -0.13, 0.09, null]}, "conductivity_mass_in_electron_masses": {"300 K": [0.56, 0.56, 0.58, null], "600 K": [0.57, 0.57, 0.59, null], "900 K": [0.59, 0.59, 0.6, null]}, "seebeck_mass_in_electron_masses": {"300 K": [0.55, 0.55, 0.56, null], "600 K": [0.55, 0.55, 0.56, null], "900 K": [0.56, 0.56, 0.56, null]}, "highest_power_factor_over_relaxation_time_1e10_W_per_m_K2_s": {"300 K": 3.1, "600 K": 8.5, "900 K": 15}, "doping_at_that_power_factor_per_cm3": {"300 K": 4e+19, "600 K": 1e+20, "900 K": 2e+20}, "seebeck_coefficient_at_that_power_factor_microvolt_per_K": {"300 K": -129, "600 K": -131, "900 K": -135}, "gap_of_these_bands_eV": 6.24}, "ground_state": {"method": "r²SCAN+rVV10", "program": "dft", "energy_above_hull_meV_per_atom": 3, "magnetic_order": "none"}, "notes_on_the_results": {"notes": ["The bands have a gap of 6.24 eV, against a gap of 6.24 eV without spin–orbit coupling. Without spin–orbit coupling the ground state has a narrower gap, of 6.12 eV, but these bands' own was kept.", "Within 0.3 eV of their bottom, the conduction bands have minima at Γ (one valley).", "A null Seebeck coefficient at one doping is where the Fermi level would lie over 0.5 eV beyond the gap, which wasn't calculated.", "The remaining notes are on the crystal's structure and ground state.", "Its volume ends 6% smaller than in the measured structure from which it began. The calculation leaves out thermal and zero-point expansion."]}, "run_times": {"this_property": ["r²SCAN single point (50 atoms, 24 k-points): 19 s on 4 vCPUs (AMD EPYC).", "r²SCAN single point (50 atoms, 90 k-points): 12 s on 16 vCPUs (AMD EPYC).", "r²SCAN single point with band energies, 2 runs (50 atoms, 24 k-points): 9 s (bands at 21 k-points) and 23 s (bands at 84 k-points) on 16 vCPUs (AMD EPYC).", "r²SCAN+SOC single point with band energies, 3 runs (50 atoms, 24 k-points): from 48 s (bands at 42 k-points) to 75 s (bands at 32 k-points) on 16 vCPUs (Intel Xeon), summing to 3.0 min.", "BoltzTraP2, band interpolation and Boltzmann transport (50 atoms, 21 bands, 131 irreducible k-points): 5 s on 4 vCPUs (Intel Xeon).", "BoltzTraP2, band interpolation and search for valleys (50 atoms, 21 bands, 131 irreducible k-points): 2 s on 4 vCPUs (Intel Xeon).", "Together these used 61 vCPU-minutes."]}}